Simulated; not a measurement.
{"material": "amorphous AlN on InAs", "family": "amorphous insulators on silicon, germanium and other cubic channels", "design": {"channel": "InAs", "host": "Al", "guest": "Al", "share": 0.4, "nitrogen": 1}, "what": "one periodic stack of amorphous AlN and InAs(001), with two interfaces", "formula": "Al109In48As40N117", "method": "A stack is periodic, with two abrupt interfaces on InAs(001), and has no native oxide, interlayer, hydrogen or fixed charge. Both of the channel's faces end in In. The insulator has just enough extra anions to take the electrons of the faces' cut bonds. The insulator was melted and quenched between the faces by the learned potential PET-MAD, with every mass set to 25 u, under restraints that keep the channel whole, its back bonds free of anions, the anions apart and the film unpolarised. Then r²SCAN relaxed it for up to about eight steps at one k-point, with the channel's inner planes held, and lined up the two sides by the potentials at their atoms. The insulator's edges are medians over 6 cells of the glass alone, which PET-MAD quenched and r²SCAN relaxed. They are from PBE0 with 1/ε∞ of exact exchange, in one snapshot of PET-MAD's zero-point and 300 K vibrations. The channel's edges are HSE06's at r²SCAN's lattice, with the valence edge raised as spin–orbit coupling raises r²SCAN's. The code is our DFT code, but for the channel's lattice and spin–orbit shift and the glass's ε∞, which are VASP's.", "check_against_measurements": {"summary": "This method failed its check, against internal photoemission from one group on 12 channels and photoemission from seven groups on silicon. Between channels, a change in the insulator's conduction edge over the channel's valence edge was 0.68 eV off (root mean square), where 0.5 was allowed and predicting no change gives 0.70. A change of insulator was 0.69 eV off for electrons, against 0.64, and 0.87 for holes, against 0.92. Without silica, both were about twice as far off as predicting no change. Against internal photoemission, the conduction edges of insulators other than silica lay 0.5 eV too low on silicon, on average, and 0.5 eV too high on germanium. Barriers for holes were 0.7 eV too high on average, and Al₂O₃'s and HfO₂'s on silicon 0.9 to 2.3 eV too high. Nine of the alloy channels weren't compared, SiGe among them. The channel's gap, which the barrier for electrons subtracts, is unchecked, as are the density, the permittivity and the bonds.", "properties": {}}, "caveats": ["The potential feels no long-range field, and it sets where the ions near the interface end up, and so the interface's dipole. Melting eight pairs again in r²SCAN moved their mean barriers by up to 0.7 eV, and the standard errors leave that out.", "A stack has a gap if r²SCAN gives it over 0.3 eV at its one k-point. The others are averaged in, and the mean is unsound if they are the majority.", "By our own rule, a cell is partly crystallised if its cations' strongest Bragg peak is over half a perfect crystal's. Glassy ones have 0.15 to 0.4 of it, and some lie between.", "The hybrid's gaps of these glasses can miss those of real films by about 2 eV either way. Silica's is 9.9 eV against a measured 8.9 (Afanas'ev and Stesmans, 2000)."], "this_stack": {"electron_barrier_ev": 1.813, "hole_barrier_ev": 1.59, "r2scan_gap_at_one_k_point_ev": 0.753}, "mean_of_all_stacks": {"electron_barrier_ev": 2.413, "hole_barrier_ev": 0.99, "percent_with_a_gap": 70.0}, "partly_crystallised": false, "strongest_bragg_peak_of_the_cations": 0.148, "mean_atom_of_the_channel_faces": {"bonds_to_insulator_anions": 1.75, "bonds_to_insulator_cations": 0.625, "bonds_along_the_face": 0.0, "share_with_under_four_bonds": 0.312}, "largest_force_left_ev_angstrom": 0.198, "quench_ps": 13.8, "structure_from_learned_potential": {"lattice_angstrom": [[12.219, 0.0, 0.0], [0.0, 12.219, 0.0], [0.0, 0.0, 35.491]], "sites_fractional": [["In", 0.0326, 0.9958, 0.4521], ["In", 0.2771, 0.2545, 0.4324], ["In", 0.0087, 0.4627, 0.449], ["In", 0.2602, 0.7764, 0.4169], ["In", 0.5324, 0.0471, 0.442], ["In", 0.7574, 0.2878, 0.4293], ["In", 0.4672, 0.5156, 0.4312], ["In", 0.7337, 0.746, 0.4265], ["As", 0.128, 0.3688, 0.3941], ["As", 0.3913, 0.125, 0.3902], ["As", 0.1058, 0.8935, 0.3892], ["As", 0.3596, 0.6241, 0.3806], ["As", 0.6115, 0.3953, 0.3897], ["As", 0.863, 0.1331, 0.3868], ["As", 0.6142, 0.8903, 0.3921], ["As", 0.8851, 0.6155, 0.395], ["In", 0.9991, 0.2461, 0.3459], ["In", 0.2509, 0.0039, 0.3453], ["In", 0.9917, 0.7448, 0.3462], ["In", 0.2378, 0.4895, 0.3428], ["In", 0.5081, 0.2572, 0.3447], ["In", 0.7482, 0.0026, 0.3445], ["In", 0.5028, 0.7529, 0.3446], ["In", 0.7536, 0.505, 0.3464], ["As", 0.125, 0.125, 0.3012], ["As", 0.375, 0.375, 0.3012], ["As", 0.125, 0.625, 0.3012], ["As", 0.375, 0.875, 0.3012], ["As", 0.625, 0.125, 0.3012], ["As", 0.875, 0.375, 0.3012], ["As", 0.625, 0.625, 0.3012], ["As", 0.875, 0.875, 0.3012], ["In", 0.0, 0.0, 0.2582], ["In", 0.25, 0.25, 0.2582], ["In", 0.0, 0.5, 0.2582], ["In", 0.25, 0.75, 0.2582], ["In", 0.5, 0.0, 0.2582], ["In", 0.75, 0.25, 0.2582], ["In", 0.5, 0.5, 0.2582], ["In", 0.75, 0.75, 0.2582], ["As", 0.125, 0.375, 0.2152], ["As", 0.375, 0.125, 0.2152], ["As", 0.125, 0.875, 0.2152], ["As", 0.375, 0.625, 0.2152], ["As", 0.625, 0.375, 0.2152], ["As", 0.875, 0.125, 0.2152], ["As", 0.625, 0.875, 0.2152], ["As", 0.875, 0.625, 0.2152], ["In", 0.0, 0.25, 0.1721], ["In", 0.25, 0.0, 0.1721], ["In", 0.0, 0.75, 0.1721], ["In", 0.25, 0.5, 0.1721], ["In", 0.5, 0.25, 0.1721], ["In", 0.75, 0.0, 0.1721], ["In", 0.5, 0.75, 0.1721], ["In", 0.75, 0.5, 0.1721], ["As", 0.125, 0.125, 0.1291], ["As", 0.375, 0.375, 0.1291], ["As", 0.125, 0.625, 0.1291], ["As", 0.375, 0.875, 0.1291], ["As", 0.625, 0.125, 0.1291], ["As", 0.875, 0.375, 0.1291], ["As", 0.625, 0.625, 0.1291], ["As", 0.875, 0.875, 0.1291], ["In", 0.0019, 0.0029, 0.087], ["In", 0.2568, 0.2425, 0.0864], ["In", 0.9984, 0.5002, 0.0864], ["In", 0.245, 0.7572, 0.088], ["In", 0.4915, 0.0121, 0.0866], ["In", 0.7485, 0.2533, 0.0871], ["In", 0.506, 0.4959, 0.0871], ["In", 0.7653, 0.7358, 0.0876], ["As", 0.1339, 0.3764, 0.0455], ["As", 0.3827, 0.1378, 0.0359], ["As", 0.1236, 0.8801, 0.0404], ["As", 0.378, 0.6334, 0.0494], ["As", 0.6417, 0.3868, 0.0423], ["As", 0.8905, 0.1449, 0.0445], ["As", 0.6454, 0.8878, 0.0548], ["As", 0.8777, 0.6122, 0.035], ["In", 0.0036, 0.2757, 0.9996], ["In", 0.281, 0.9732, 0.9998], ["In", 0.0496, 0.7055, 0.0053], ["In", 0.2651, 0.4977, 0.0063], ["In", 0.498, 0.2989, 0.9989], ["In", 0.7926, 0.9794, 0.0147], ["In", 0.5334, 0.7529, 0.017], ["In", 0.7336, 0.5092, 0.9858], ["Al", 0.3202, 0.7222, 0.9802], ["N", 0.7901, 0.467, 0.5677], ["Al", 0.8828, 0.7918, 0.501], ["Al", 0.5435, 0.9592, 0.5317], ["N", 0.1639, 0.0047, 0.4933], ["Al", 0.7635, 0.1892, 0.8521], ["Al", 0.6723, 0.3008, 0.9226], ["Al", 0.7685, 0.3751, 0.7432], ["N", 0.0739, 0.2639, 0.7548], ["N", 0.3923, 0.9077, 0.7926], ["Al", 0.0984, 0.3954, 0.5441], ["Al", 0.6892, 0.5687, 0.8026], ["Al", 0.9571, 0.3412, 0.7742], ["N", 0.9005, 0.2554, 0.5987], ["N", 0.5443, 0.9152, 0.7043], ["Al", 0.6652, 0.0104, 0.6344], ["N", 0.6603, 0.2536, 0.5934], ["Al", 0.7334, 0.7684, 0.6643], ["Al", 0.8269, 0.938, 0.8538], ["Al", 0.4726, 0.812, 0.828], ["N", 0.1756, 0.1419, 0.5649], ["N", 0.3696, 0.5238, 0.7688], ["N", 0.292, 0.3583, 0.7279], ["N", 0.7604, 0.4299, 0.9294], ["Al", 0.8133, 0.8107, 0.5994], ["N", 0.2738, 0.2378, 0.4925], ["N", 0.2149, 0.7798, 0.6312], ["N", 0.5673, 0.6542, 0.4479], ["Al", 0.6791, 0.7555, 0.5301], ["Al", 0.4299, 0.0268, 0.8232], ["N", 0.1753, 0.1306, 0.6964], ["N", 0.5456, 0.8171, 0.9205], ["N", 0.0139, 0.3328, 0.9457], ["Al", 0.7867, 0.1907, 0.5706], ["N", 0.8051, 0.8295, 0.548], ["N", 0.9348, 0.8511, 0.8839], ["N", 0.8726, 0.38, 0.471], ["Al", 0.6371, 0.0059, 0.8096], ["Al", 0.6398, 0.7058, 0.9347], ["Al", 0.7374, 0.6186, 0.7297], ["N", 0.3993, 0.8487, 0.9896], ["Al", 0.7225, 0.4023, 0.6574], ["Al", 0.5571, 0.5749, 0.6625], ["Al", 0.1642, 0.3925, 0.6331], ["N", 0.4885, 0.4823, 0.6947], ["Al", 0.0301, 0.169, 0.714], ["N", 0.2708, 0.6262, 0.6975], ["Al", 0.8313, 0.3953, 0.8407], ["N", 0.6329, 0.8989, 0.7724], ["Al", 0.6699, 0.5892, 0.4771], ["N", 0.3509, 0.2213, 0.9061], ["Al", 0.9014, 0.4037, 0.5995], ["N", 0.6997, 0.0986, 0.735], ["Al", 0.4897, 0.7667, 0.4679], ["Al", 0.0506, 0.7991, 0.6499], ["N", 0.1954, 0.5516, 0.8303], ["N", 0.2544, 0.394, 0.5561], ["N", 0.5423, 0.8122, 0.5135], ["Al", 0.2938, 0.2366, 0.6946], ["Al", 0.4733, 0.0306, 0.6841], ["N", 0.6238, 0.6741, 0.5724], ["Al", 0.5289, 0.255, 0.5673], ["N", 0.8627, 0.933, 0.48], ["Al", 0.7619, 0.1788, 0.695], ["N", 0.1716, 0.9995, 0.7701], ["Al", 0.2772, 0.396, 0.5029], ["N", 0.6699, 0.041, 0.5353], ["N", 0.9732, 0.405, 0.8208], ["N", 0.7807, 0.0584, 0.8216], ["Al", 0.8919, 0.7461, 0.7993], ["Al", 0.6837, 0.9471, 0.7254], ["N", 0.7746, 0.6727, 0.7762], ["N", 0.7791, 0.7026, 0.9157], ["Al", 0.144, 0.3864, 0.7335], ["Al", 0.3563, 0.4993, 0.7152], ["N", 0.0601, 0.13, 0.831], ["Al", 0.8476, 0.7135, 0.8678], ["N", 0.5163, 0.3126, 0.7661], ["N", 0.4014, 0.4366, 0.9755], ["N", 0.4015, 0.4414, 0.4797], ["Al", 0.0363, 0.9363, 0.7449], ["Al", 0.4121, 0.7913, 0.5475], ["N", 0.0339, 0.7601, 0.5015], ["Al", 0.405, 0.1678, 0.5144], ["Al", 0.0114, 0.1754, 0.5719], ["Al", 0.4887, 0.8783, 0.7529], ["N", 0.9174, 0.23, 0.6867], ["Al", 0.0548, 0.7807, 0.8651], ["Al", 0.214, 0.9994, 0.5748], ["Al", 0.073, 0.1267, 0.7807], ["N", 0.974, 0.6681, 0.8369], ["Al", 0.4671, 0.6359, 0.7721], ["Al", 0.8341, 0.8534, 0.9227], ["Al", 0.1541, 0.1592, 0.5129], ["Al", 0.5238, 0.3955, 0.5073], ["Al", 0.2414, 0.8745, 0.7934], ["N", 0.235, 0.5356, 0.6268], ["N", 0.8986, 0.0632, 0.5624], ["Al", 0.2599, 0.0313, 0.7257], ["Al", 0.1639, 0.0275, 0.8374], ["Al", 0.8884, 0.947, 0.6691], ["N", 0.0971, 0.4245, 0.6828], ["Al", 0.0989, 0.6328, 0.5154], ["N", 0.2821, 0.0164, 0.6233], ["N", 0.7414, 0.2928, 0.812], ["Al", 0.279, 0.248, 0.5826], ["Al", 0.2448, 0.6908, 0.8414], ["N", 0.494, 0.0402, 0.9191], ["Al", 0.6558, 0.4005, 0.5858], ["N", 0.4775, 0.9022, 0.5789], ["N", 0.4355, 0.0268, 0.4978], ["N", 0.0385, 0.6445, 0.6482], ["N", 0.7787, 0.2048, 0.942], ["Al", 0.5845, 0.2599, 0.8153], ["Al", 0.4398, 0.9078, 0.9422], ["Al", 0.9117, 0.165, 0.6393], ["N", 0.561, 0.6852, 0.809], ["Al", 0.0897, 0.5815, 0.6039], ["N", 0.9068, 0.4248, 0.7342], ["N", 0.2918, 0.9398, 0.9266], ["Al", 0.3114, 0.9371, 0.4926], ["N", 0.5291, 0.0648, 0.6396], ["Al", 0.5711, 0.4035, 0.7271], ["Al", 0.664, 0.169, 0.5059], ["Al", 0.0193, 0.2664, 0.8491], ["N", 0.7859, 0.2497, 0.5223], ["N", 0.1533, 0.6441, 0.5631], ["N", 0.3735, 0.6529, 0.939], ["Al", 0.5943, 0.944, 0.8938], ["N", 0.0184, 0.8811, 0.6941], ["N", 0.7437, 0.9699, 0.8975], ["N", 0.5321, 0.2985, 0.9405], ["N", 0.6851, 0.1305, 0.4558], ["Al", 0.2672, 0.8996, 0.6549], ["N", 0.4481, 0.7388, 0.7365], ["Al", 0.2835, 0.2297, 0.8575], ["Al", 0.5088, 0.1876, 0.9059], ["N", 0.0955, 0.9033, 0.5712], ["N", 0.1492, 0.3086, 0.8699], ["Al", 0.9707, 0.5561, 0.7366], ["Al", 0.4616, 0.6971, 0.8988], ["N", 0.1197, 0.489, 0.4995], ["N", 0.0984, 0.5236, 0.7606], ["Al", 0.7069, 0.5389, 0.8958], ["Al", 0.8196, 0.0583, 0.4538], ["N", 0.3055, 0.0768, 0.8505], ["Al", 0.731, 0.5883, 0.5966], ["Al", 0.1142, 0.8786, 0.5201], ["N", 0.0399, 0.2627, 0.527], ["Al", 0.231, 0.6074, 0.9248], ["N", 0.9449, 0.1405, 0.4619], ["N", 0.7539, 0.5247, 0.8477], ["N", 0.8654, 0.4495, 0.6502], ["N", 0.2526, 0.456, 0.9121], ["N", 0.545, 0.9368, 0.8456], ["Al", 0.3439, 0.0654, 0.9031], ["N", 0.7921, 0.0731, 0.6551], ["N", 0.6418, 0.4959, 0.6283], ["N", 0.1859, 0.643, 0.9769], ["Al", 0.522, 0.7651, 0.6925], ["N", 0.7834, 0.808, 0.8326], ["Al", 0.3188, 0.6644, 0.6451], ["Al", 0.175, 0.124, 0.6421], ["Al", 0.8209, 0.1107, 0.771], ["Al", 0.4861, 0.5558, 0.9539], ["Al", 0.8963, 0.5997, 0.6572], ["Al", 0.5548, 0.792, 0.6064], ["N", 0.9693, 0.8204, 0.7663], ["N", 0.7649, 0.6988, 0.488], ["Al", 0.949, 0.3774, 0.6856], ["Al", 0.3758, 0.3702, 0.7782], ["N", 0.6736, 0.4912, 0.7551], ["N", 0.6804, 0.8614, 0.6256], ["Al", 0.9205, 0.2494, 0.4952], ["N", 0.6927, 0.323, 0.7002], ["N", 0.4054, 0.1667, 0.5707], ["Al", 0.792, 0.0614, 0.9348], ["Al", 0.6815, 0.7779, 0.7965], ["N", 0.6463, 0.6742, 0.6921], ["N", 0.7915, 0.8669, 0.7], ["N", 0.246, 0.7293, 0.781], ["N", 0.5333, 0.1186, 0.8005], ["Al", 0.1329, 0.3609, 0.9166], ["N", 0.8794, 0.2758, 0.873], ["Al", 0.8768, 0.3106, 0.924], ["N", 0.1719, 0.8766, 0.844], ["N", 0.05, 0.4381, 0.5936], ["N", 0.8825, 0.6431, 0.7078], ["N", 0.2446, 0.2639, 0.6362], ["Al", 0.5211, 0.1658, 0.7507], ["Al", 0.9835, 0.9757, 0.5944], ["Al", 0.1495, 0.568, 0.6739], ["N", 0.3723, 0.7551, 0.8619], ["Al", 0.2985, 0.7519, 0.7283], ["N", 0.5659, 0.5851, 0.908], ["Al", 0.2422, 0.4294, 0.855], ["N", 0.9603, 0.0711, 0.7492], ["N", 0.9288, 0.8712, 0.6257], ["N", 0.8069, 0.6801, 0.627], ["Al", 0.7781, 0.4028, 0.5151], ["N", 0.6027, 0.6322, 0.9805], ["Al", 0.9104, 0.7905, 0.7206], ["Al", 0.0449, 0.5402, 0.8185], ["N", 0.4702, 0.7061, 0.6457], ["N", 0.2762, 0.8645, 0.5406], ["N", 0.5214, 0.4227, 0.5615], ["N", 0.6537, 0.4573, 0.4942], ["N", 0.3369, 0.3393, 0.8273], ["Al", 0.2292, 0.5802, 0.779], ["Al", 0.1935, 0.7845, 0.5787], ["N", 0.3534, 0.8218, 0.4619], ["Al", 0.8085, 0.978, 0.5317], ["N", 0.2928, 0.8944, 0.7051], ["N", 0.5344, 0.245, 0.5135], ["Al", 0.4296, 0.0388, 0.6027], ["Al", 0.2562, 0.8401, 0.889], ["Al", 0.2778, 0.5437, 0.5735], ["N", 0.3995, 0.1246, 0.7168], ["N", 0.6218, 0.2339, 0.8716], ["N", 0.3856, 0.6475, 0.5658], ["Al", 0.3788, 0.3567, 0.9301], ["N", 0.8163, 0.2666, 0.778], ["N", 0.8496, 0.9471, 0.9632], ["N", 0.1712, 0.7107, 0.8915], ["N", 0.0363, 0.0898, 0.6255], ["Al", 0.512, 0.5716, 0.5661]]}, "structure_after_r2scan": {"lattice_angstrom": [[12.219, 0.0, 0.0], [0.0, 12.219, 0.0], [0.0, 0.0, 35.491]], "sites_fractional": [["In", 0.0254, 0.9816, 0.4468], ["In", 0.3029, 0.2672, 0.4339], ["In", 0.005, 0.4466, 0.4483], ["In", 0.2522, 0.7648, 0.414], ["In", 0.5253, 0.0326, 0.4403], ["In", 0.7554, 0.2693, 0.428], ["In", 0.4591, 0.5056, 0.4271], ["In", 0.7653, 0.7672, 0.4285], ["As", 0.1312, 0.358, 0.3943], ["As", 0.3924, 0.1242, 0.3893], ["As", 0.1058, 0.8886, 0.3854], ["As", 0.3546, 0.6175, 0.3768], ["As", 0.6132, 0.3867, 0.389], ["As", 0.8675, 0.123, 0.3859], ["As", 0.6155, 0.8785, 0.3912], ["As", 0.8872, 0.612, 0.3951], ["In", 0.9981, 0.244, 0.3461], ["In", 0.2526, 0.0051, 0.3453], ["In", 0.9891, 0.74, 0.3456], ["In", 0.2291, 0.4815, 0.3423], ["In", 0.5075, 0.2543, 0.344], ["In", 0.745, 0.0004, 0.3445], ["In", 0.5015, 0.7495, 0.3449], ["In", 0.7525, 0.5041, 0.3472], ["As", 0.125, 0.125, 0.3012], ["As", 0.375, 0.375, 0.3012], ["As", 0.125, 0.625, 0.3012], ["As", 0.375, 0.875, 0.3012], ["As", 0.625, 0.125, 0.3012], ["As", 0.875, 0.375, 0.3012], ["As", 0.625, 0.625, 0.3012], ["As", 0.875, 0.875, 0.3012], ["In", 0.0, 0.0, 0.2582], ["In", 0.25, 0.25, 0.2582], ["In", 0.0, 0.5, 0.2582], ["In", 0.25, 0.75, 0.2582], ["In", 0.5, 0.0, 0.2582], ["In", 0.75, 0.25, 0.2582], ["In", 0.5, 0.5, 0.2582], ["In", 0.75, 0.75, 0.2582], ["As", 0.125, 0.375, 0.2152], ["As", 0.375, 0.125, 0.2152], ["As", 0.125, 0.875, 0.2152], ["As", 0.375, 0.625, 0.2152], ["As", 0.625, 0.375, 0.2152], ["As", 0.875, 0.125, 0.2152], ["As", 0.625, 0.875, 0.2152], ["As", 0.875, 0.625, 0.2152], ["In", 0.0, 0.25, 0.1721], ["In", 0.25, 0.0, 0.1721], ["In", 0.0, 0.75, 0.1721], ["In", 0.25, 0.5, 0.1721], ["In", 0.5, 0.25, 0.1721], ["In", 0.75, 0.0, 0.1721], ["In", 0.5, 0.75, 0.1721], ["In", 0.75, 0.5, 0.1721], ["As", 0.125, 0.125, 0.1291], ["As", 0.375, 0.375, 0.1291], ["As", 0.125, 0.625, 0.1291], ["As", 0.375, 0.875, 0.1291], ["As", 0.625, 0.125, 0.1291], ["As", 0.875, 0.375, 0.1291], ["As", 0.625, 0.625, 0.1291], ["As", 0.875, 0.875, 0.1291], ["In", 0.9988, 0.0031, 0.0863], ["In", 0.2531, 0.2482, 0.0842], ["In", 0.0007, 0.4938, 0.0838], ["In", 0.2447, 0.7562, 0.0875], ["In", 0.4915, 0.0126, 0.0857], ["In", 0.7532, 0.2484, 0.0848], ["In", 0.5063, 0.4949, 0.0862], ["In", 0.7608, 0.7383, 0.0862], ["As", 0.1205, 0.362, 0.04], ["As", 0.3777, 0.1319, 0.036], ["As", 0.1201, 0.875, 0.0415], ["As", 0.3719, 0.627, 0.0489], ["As", 0.6356, 0.3808, 0.0403], ["As", 0.8978, 0.1439, 0.0414], ["As", 0.635, 0.8821, 0.0516], ["As", 0.8663, 0.6078, 0.0349], ["In", 0.0591, 0.2029, 0.9867], ["In", 0.2408, 0.9991, 0.9937], ["In", 0.038, 0.7031, 0.0064], ["In", 0.2524, 0.4953, 0.0057], ["In", 0.4842, 0.295, 0.9975], ["In", 0.7893, 0.9813, 0.0159], ["In", 0.5105, 0.7568, 0.013], ["In", 0.7185, 0.5063, 0.9841], ["Al", 0.2963, 0.7281, 0.976], ["N", 0.7809, 0.4551, 0.5648], ["Al", 0.8751, 0.7772, 0.4992], ["Al", 0.5276, 0.944, 0.5292], ["N", 0.1536, 0.9897, 0.4896], ["Al", 0.7454, 0.1776, 0.8503], ["Al", 0.6574, 0.2937, 0.9212], ["Al", 0.7536, 0.3616, 0.7407], ["N", 0.0596, 0.2499, 0.7533], ["N", 0.3773, 0.8941, 0.7896], ["Al", 0.0899, 0.3828, 0.5439], ["Al", 0.67, 0.5548, 0.8004], ["Al", 0.9411, 0.3265, 0.7722], ["N", 0.8934, 0.2461, 0.5978], ["N", 0.531, 0.8997, 0.7017], ["Al", 0.6547, 0.9939, 0.6332], ["N", 0.6504, 0.2441, 0.5918], ["Al", 0.7205, 0.7529, 0.662], ["Al", 0.8091, 0.9295, 0.8526], ["Al", 0.4566, 0.7988, 0.8256], ["N", 0.1673, 0.1268, 0.5624], ["N", 0.3507, 0.5116, 0.7657], ["N", 0.2805, 0.3432, 0.7245], ["N", 0.7457, 0.4222, 0.9277], ["Al", 0.8047, 0.7959, 0.5977], ["N", 0.2643, 0.2219, 0.4913], ["N", 0.1977, 0.7659, 0.6294], ["N", 0.5489, 0.6394, 0.4467], ["Al", 0.6676, 0.7407, 0.5273], ["Al", 0.4149, 0.014, 0.8202], ["N", 0.1625, 0.1177, 0.6941], ["N", 0.525, 0.8099, 0.9183], ["N", 0.0085, 0.3096, 0.9415], ["Al", 0.7792, 0.188, 0.57], ["N", 0.7955, 0.8184, 0.5455], ["N", 0.9173, 0.8452, 0.8829], ["N", 0.8685, 0.361, 0.469], ["Al", 0.6217, 0.9924, 0.8074], ["Al", 0.6212, 0.6992, 0.9329], ["Al", 0.7192, 0.6057, 0.7275], ["N", 0.3718, 0.8542, 0.9871], ["Al", 0.7077, 0.3861, 0.654], ["Al", 0.5416, 0.5602, 0.6592], ["Al", 0.1607, 0.3816, 0.6325], ["N", 0.4746, 0.4664, 0.6912], ["Al", 0.0169, 0.1542, 0.7121], ["N", 0.2583, 0.6123, 0.695], ["Al", 0.8108, 0.3816, 0.8384], ["N", 0.6191, 0.8849, 0.7701], ["Al", 0.6615, 0.5785, 0.471], ["N", 0.3354, 0.2143, 0.9024], ["Al", 0.894, 0.3944, 0.598], ["N", 0.6859, 0.084, 0.7322], ["Al", 0.4769, 0.752, 0.4663], ["Al", 0.0392, 0.7815, 0.6499], ["N", 0.1701, 0.539, 0.825], ["N", 0.2466, 0.3791, 0.5538], ["N", 0.5313, 0.7995, 0.511], ["Al", 0.2835, 0.2216, 0.6916], ["Al", 0.4623, 0.0167, 0.6818], ["N", 0.6141, 0.6608, 0.5696], ["Al", 0.5208, 0.2421, 0.564], ["N", 0.8559, 0.891, 0.4618], ["Al", 0.7499, 0.164, 0.6928], ["N", 0.156, 0.9854, 0.7673], ["Al", 0.2655, 0.3788, 0.5016], ["N", 0.6526, 0.0266, 0.5327], ["N", 0.9526, 0.3998, 0.8173], ["N", 0.764, 0.0471, 0.8196], ["Al", 0.8744, 0.7338, 0.7986], ["Al", 0.6696, 0.9322, 0.7234], ["N", 0.7595, 0.658, 0.7745], ["N", 0.7606, 0.6971, 0.9141], ["Al", 0.1317, 0.3656, 0.7287], ["Al", 0.3431, 0.486, 0.7122], ["N", 0.0426, 0.1139, 0.8292], ["Al", 0.83, 0.7116, 0.8679], ["N", 0.502, 0.2992, 0.763], ["N", 0.3854, 0.4311, 0.9727], ["N", 0.3878, 0.4052, 0.4706], ["Al", 0.0208, 0.921, 0.7437], ["Al", 0.3986, 0.7763, 0.5446], ["N", 0.0252, 0.7459, 0.5002], ["Al", 0.394, 0.1523, 0.5125], ["Al", 0.0058, 0.1638, 0.5719], ["Al", 0.4758, 0.8633, 0.7506], ["N", 0.9038, 0.215, 0.6849], ["Al", 0.0382, 0.774, 0.8648], ["Al", 0.2041, 0.9846, 0.5728], ["Al", 0.057, 0.1122, 0.779], ["N", 0.9531, 0.6606, 0.8384], ["Al", 0.4477, 0.623, 0.7703], ["Al", 0.8161, 0.8469, 0.9225], ["Al", 0.143, 0.1441, 0.5104], ["Al", 0.5179, 0.3769, 0.5016], ["Al", 0.2265, 0.8617, 0.7907], ["N", 0.2351, 0.5187, 0.6226], ["N", 0.8827, 0.0529, 0.5635], ["Al", 0.2456, 0.0168, 0.7232], ["Al", 0.1501, 0.0148, 0.8355], ["Al", 0.8754, 0.9311, 0.6676], ["N", 0.0854, 0.4006, 0.6787], ["Al", 0.0888, 0.6189, 0.5153], ["N", 0.2718, 0.0015, 0.6213], ["N", 0.7243, 0.2795, 0.8091], ["Al", 0.271, 0.2335, 0.5805], ["Al", 0.2253, 0.6785, 0.8371], ["N", 0.4767, 0.0331, 0.9157], ["Al", 0.6458, 0.3897, 0.5822], ["N", 0.4649, 0.8872, 0.5765], ["N", 0.4242, 0.0123, 0.4949], ["N", 0.0301, 0.626, 0.651], ["N", 0.7611, 0.1953, 0.939], ["Al", 0.5688, 0.2469, 0.8129], ["Al", 0.4183, 0.9036, 0.94], ["Al", 0.9011, 0.1512, 0.6375], ["N", 0.5448, 0.6721, 0.8059], ["Al", 0.0913, 0.5668, 0.6068], ["N", 0.893, 0.41, 0.7318], ["N", 0.2763, 0.9293, 0.9194], ["Al", 0.299, 0.9244, 0.49], ["N", 0.5194, 0.0499, 0.6375], ["Al", 0.557, 0.389, 0.724], ["Al", 0.6558, 0.1541, 0.5036], ["Al", 0.0033, 0.2496, 0.8481], ["N", 0.7735, 0.2387, 0.5208], ["N", 0.1412, 0.6307, 0.5629], ["N", 0.3551, 0.6491, 0.9373], ["Al", 0.5755, 0.9345, 0.8916], ["N", 0.0032, 0.8666, 0.693], ["N", 0.7252, 0.9608, 0.8959], ["N", 0.5161, 0.291, 0.9382], ["N", 0.6795, 0.1128, 0.4535], ["Al", 0.2556, 0.8838, 0.6524], ["N", 0.4343, 0.7244, 0.7339], ["Al", 0.2708, 0.2214, 0.8536], ["Al", 0.4931, 0.1798, 0.9038], ["N", 0.0826, 0.8931, 0.5683], ["N", 0.1347, 0.3003, 0.8645], ["Al", 0.9454, 0.5448, 0.7382], ["Al", 0.4433, 0.6891, 0.8969], ["N", 0.1134, 0.4759, 0.4985], ["N", 0.0933, 0.521, 0.7427], ["Al", 0.6872, 0.528, 0.8939], ["Al", 0.8107, 0.0349, 0.453], ["N", 0.2905, 0.0687, 0.8463], ["Al", 0.7204, 0.5752, 0.5945], ["Al", 0.1044, 0.8666, 0.5176], ["N", 0.031, 0.2503, 0.5267], ["Al", 0.2147, 0.5981, 0.9231], ["N", 0.9307, 0.1081, 0.4695], ["N", 0.7304, 0.508, 0.8454], ["N", 0.851, 0.436, 0.6481], ["N", 0.239, 0.4479, 0.9075], ["N", 0.5285, 0.9238, 0.843], ["Al", 0.3282, 0.0572, 0.8991], ["N", 0.782, 0.0576, 0.6529], ["N", 0.6286, 0.4827, 0.6248], ["N", 0.1697, 0.6393, 0.9749], ["Al", 0.5061, 0.75, 0.6896], ["N", 0.7674, 0.7992, 0.8306], ["Al", 0.2988, 0.645, 0.6445], ["Al", 0.1655, 0.1108, 0.6402], ["Al", 0.8052, 0.0976, 0.7691], ["Al", 0.4686, 0.552, 0.9529], ["Al", 0.8848, 0.5846, 0.656], ["Al", 0.5428, 0.7772, 0.6039], ["N", 0.9548, 0.8029, 0.7649], ["N", 0.7555, 0.6838, 0.4865], ["Al", 0.9363, 0.3627, 0.6831], ["Al", 0.3619, 0.3582, 0.7747], ["N", 0.6583, 0.4778, 0.7521], ["N", 0.6704, 0.8462, 0.6225], ["Al", 0.911, 0.2312, 0.4959], ["N", 0.6795, 0.3085, 0.6972], ["N", 0.3979, 0.1524, 0.5683], ["Al", 0.7689, 0.0517, 0.9343], ["Al", 0.6658, 0.7645, 0.795], ["N", 0.6307, 0.6596, 0.6886], ["N", 0.7766, 0.8516, 0.6977], ["N", 0.2297, 0.7164, 0.7779], ["N", 0.5185, 0.1049, 0.7975], ["Al", 0.1232, 0.3465, 0.9125], ["N", 0.8635, 0.2646, 0.8704], ["Al", 0.8662, 0.2962, 0.9232], ["N", 0.1555, 0.8632, 0.8405], ["N", 0.0429, 0.4274, 0.5927], ["N", 0.8639, 0.6286, 0.7063], ["N", 0.2381, 0.2489, 0.6338], ["Al", 0.5064, 0.1527, 0.7482], ["Al", 0.9736, 0.9631, 0.5935], ["Al", 0.12, 0.5523, 0.6874], ["N", 0.3553, 0.7383, 0.858], ["Al", 0.2853, 0.7383, 0.7259], ["N", 0.5477, 0.5783, 0.9063], ["Al", 0.2277, 0.4197, 0.8507], ["N", 0.9453, 0.0566, 0.7474], ["N", 0.9201, 0.8561, 0.6241], ["N", 0.7982, 0.6656, 0.6248], ["Al", 0.7687, 0.3914, 0.5118], ["N", 0.5851, 0.6292, 0.9788], ["Al", 0.894, 0.7754, 0.7192], ["Al", 0.019, 0.5307, 0.8271], ["N", 0.4533, 0.6917, 0.6425], ["N", 0.2635, 0.8513, 0.5385], ["N", 0.5154, 0.4092, 0.5553], ["N", 0.6461, 0.4435, 0.4877], ["N", 0.324, 0.3309, 0.8237], ["Al", 0.207, 0.5681, 0.774], ["Al", 0.1764, 0.7723, 0.5771], ["N", 0.3428, 0.8112, 0.4591], ["Al", 0.7851, 0.9679, 0.5395], ["N", 0.2776, 0.8798, 0.7024], ["N", 0.5251, 0.2281, 0.51], ["Al", 0.4195, 0.0246, 0.6007], ["Al", 0.2431, 0.8262, 0.8846], ["Al", 0.2699, 0.5295, 0.5707], ["N", 0.3867, 0.11, 0.7141], ["N", 0.6043, 0.2247, 0.8688], ["N", 0.3767, 0.6285, 0.5565], ["Al", 0.3652, 0.3494, 0.9276], ["N", 0.801, 0.2534, 0.7757], ["N", 0.8269, 0.94, 0.9626], ["N", 0.1549, 0.6978, 0.8879], ["N", 0.0273, 0.0797, 0.6227], ["Al", 0.5042, 0.5579, 0.5606]]}, "definitions": "The barrier for holes is the channel's valence edge less the insulator's, and that for electrons is the insulator's conduction edge less the channel's. By our own rule, the glass's valence edge passes over one filled level for every 20 anions, which in oxides usually puts it 0.2 to 0.7 eV under the highest, and with nitrogen can put it further. Its conduction edge passes over up to as many empty levels that are spread over fewer than ten atoms.", "run_times": ["r²SCAN and HSE06 on the channel's crystal in our DFT code (8 atoms): 52 s on 16 vCPUs (AMD EPYC).", "melt, quench and vibrations of the glass with PET-MAD, 6 runs (142 atoms): 3,089 to 3,964 s each on 4 vCPUs (AMD EPYC).", "r²SCAN relaxation of the glass in our DFT code, 6 runs (142 atoms): 77 to 174 s each on 16 vCPUs (AMD EPYC, Intel Xeon).", "levels of the glass in our DFT code, once with HSE06 and twice with dielectric-dependent PBE0, 6 runs (142 atoms): 147 to 551 s each on 16 vCPUs (AMD EPYC, Intel Xeon).", "melt and quench of the insulator on the channel with PET-MAD, 10 runs (314 atoms): 1,014 to 2,041 s each on 16 vCPUs (AMD EPYC, Intel Xeon).", "r²SCAN relaxation of the stack in our DFT code, 10 runs (314 atoms): 336 to 679 s each on 16 vCPUs (AMD EPYC, Intel Xeon)."]}